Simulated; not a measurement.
{"formula": "CaGaNbO5", "space_group": "C2/c", "property": "spin–orbit splittings at the band edges", "method": {"name": "r²SCAN with spin–orbit coupling", "program": "dft", "known_error": "In our tests on 11 semiconductors with no atom heavier than tellurium, r²SCAN's split-off energies were typically 5% under the measured ones (in Carrier and Wei, arXiv:cond-mat/0403409), while its gaps are usually too narrow, and its spin splittings have had only one test against measurement (Sakano et al., arXiv:1205.3005)."}, "notes": ["The bands, and so the gap, were made self-consistent with spin–orbit coupling, with no atom moved.", "The crystal has an inversion, which with time reversal keeps every level twofold, so no band's spins are split.", "Coordinates of k are in the reciprocal axes of the conventional cell.", "The remaining notes are on the crystal's structure and ground state.", "In a wide-gap oxide of Ti, V, Nb, Ta, Mo or W, the gap in r²SCAN is typically 0 to 15% below the measured edge of absorption, by our tests."], "values": {"r²SCAN_gap_without_the_coupling_eV": 3.51, "r²SCAN_gap_with_the_coupling_eV": 3.5, "valence_top_at": "near k = (0.28, 0, −0.19)", "conduction_bottom_at": "Γ", "valence_spin_splitting_meV": 0, "valence_spin_splitting_coefficient_α_eV_Å": 0, "conduction_spin_splitting_meV": 0, "conduction_spin_splitting_coefficient_α_eV_Å": 0}, "structure": {"cell": {"a": 6.75, "b": 9.074, "c": 7.417, "beta": 114.17}, "sites": [["Ca", "4e", 0, 0.3299, 0.25], ["Ga", "4e", 0, 0.6841, 0.25], ["Nb", "4a", 0, 0, 0], ["O", "4e", 0, 0.0715, 0.25], ["O", "8f", 0.1066, 0.2025, 0.6058], ["O", "8f", 0.1934, 0.4464, 0.9195]], "relaxed_in": "r²SCAN", "starting_structure": "a calculated one from the Alexandria database"}, "ground_state": {"method": "r²SCAN", "program": "dft", "energy_above_hull_meV_per_atom": 29, "magnetic_order": "none"}, "notes_on_the_results": {"notes": ["Without the coupling, neither edge is a threefold level that lies clear of the other bands, so no split-off energy is given."]}, "run_times": {"this_property": ["r²SCAN+SOC single point with band energies (16 atoms, 45 k-points, with a search for the band edges over many further k-points): 18 s on 16 vCPUs (AMD EPYC)."]}}